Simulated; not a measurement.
{"formula": "TiTaRu2", "space_group": "P4/mmm", "property": "relaxed structure and formation energy", "method": {"name": "r²SCAN", "program": "dft", "known_error": "On alloys and other crystals with few anions or none in our tests, it missed measured formation enthalpies by 0.05 eV per atom and volumes by 1.5% on average. Its competing phases and elements may have used any of our builds. Put on one zero, their energies agreed within 0.13 meV per atom in nine of ten, but about one magnetic run in fifty ended in another state."}, "notes": ["A learned potential took the relaxation's first steps, and DFT finished it. No distortion of lower symmetry was looked for, except any that an order of spins or orbitals brings, so the crystal may be unstable against one.", "The values with spin–orbit coupling rest on a further run, with no atom moved. All the others leave it out.", "The hull is built from a list of measured and predicted phases of these elements, in the same method. Most of those were relaxed by a learned potential and then loosely by DFT, which in a few left the potential's cell as it was.", "In our tests the cohesive energies of 22 transition metals missed by 0.4 eV per atom on average, and a compound carries its elements' errors in proportion.", "The states at the Fermi level are averaged over about 0.1 eV.", "The formation energy is relative to ω-Ti (lower in r²SCAN than its usual form), bcc Ta and hcp Ru."], "caution": "Some of these results are doubtful; see the notes after them.", "values": {"formation_energy_eV_per_atom": -0.607, "energy_above_hull_meV_per_atom": 31, "cohesive_energy_eV_per_atom": 6.92, "band_gap_eV": 0.0, "states_at_fermi_level_per_eV_per_atom": 0.76, "unenhanced_sommerfeld_coefficient_mJ_per_K2_per_mol_of_atoms": 1.78, "density_g_per_cm3": 11.9, "volume_Å3_per_atom": 15.03, "magnetic_order": "none", "formation_energy_with_spin_orbit_eV_per_atom": -0.611, "band_gap_with_spin_orbit_eV": 0.0, "states_at_fermi_level_with_spin_orbit_per_eV_per_atom": 0.76, "dimensions_of_bonding": 3, "is_polar": false, "nearest_neighbours_Å": {"Ti–Ru": 2.67, "Ta–Ru": 2.72}, "neighbours": {"Ti": "8 Ru at 2.67 Å, 4 Ti at 3.10 Å and 2 Ta at 3.13 Å", "Ta": "8 Ru at 2.72 Å, 4 Ta at 3.10 Å and 2 Ti at 3.13 Å", "Ru": "4 Ti at 2.67 Å, 4 Ta at 2.72 Å and 6 Ru (1 at 3.03, 4 at 3.10 and 1 at 3.22 Å)"}, "lowest_mixture_of_other_formulas": [{"formula": "Ti5TaRu6", "space_group": "Immm", "share_of_atoms": 0.6, "formation_energy_eV_per_atom": -0.778, "structure_is_from": "Alexandria"}, {"formula": "TaRu", "space_group": "P2/m", "share_of_atoms": 0.4, "formation_energy_eV_per_atom": -0.429, "structure_is_from": "our own calculations"}], "energy_above_that_mixture_meV_per_atom": 31}, "structure": {"cell": {"a": 3.101, "c": 6.25}, "sites": [["Ti", "1a", 0, 0, 0], ["Ta", "1b", 0, 0, 0.5], ["Ru", "2h", 0.5, 0.5, 0.2427]], "relaxed_in": "r²SCAN", "before_relaxation": {"source": "a calculated one from the Open Quantum Materials Database", "space_group": "P4/mmm", "cell": {"a": 3.103, "c": 6.324}, "sites": [["Ti", "1a", 0, 0, 0], ["Ta", "1b", 0, 0, 0.5], ["Ru", "2h", 0.5, 0.5, 0.2403]]}}, "notes_on_the_results": {"notes": ["Another structure of this formula, one from the Materials Project in space group Fm-3m, lies 2 meV per atom below the crystal, which counts as a tie, and has nearly the same volume.", "No lower state came from starting with parallel or opposed spins."]}, "run_times": {"relaxation_and_ground_state": ["The learned potential PET-MAD, first guess at the structure, which DFT may not use (4 atoms): 17 s on 4 vCPUs (AMD EPYC).", "r²SCAN single point, 16 runs: from 5 s (4 atoms, 512 k-points, light settings) to 13 s (8 atoms, 256 k-points, spin-polarised, light settings) on 4 vCPUs (AMD EPYC), summing to 2.6 min.", "r²SCAN relaxation (4 atoms, 576 k-points, 6 steps): 8 s on 4 vCPUs (AMD EPYC).", "r²SCAN relaxation (4 atoms, 3,388 k-points, 6 steps): 13 s on 16 vCPUs (AMD EPYC).", "r²SCAN single point with band energies (4 atoms, 810 k-points, bands at 325 k-points): 11 s on 4 vCPUs (AMD EPYC).", "r²SCAN single point with density of states (4 atoms, 2,250 k-points): 12 s on 4 vCPUs (AMD EPYC).", "r²SCAN+SOC single point with density of states (4 atoms, 2,250 k-points): 12 s on 16 vCPUs (AMD EPYC).", "Together these used 20 vCPU-minutes."]}}